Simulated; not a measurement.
{"formula": "RhPtIn4", "space_group": "P4/mmm", "property": "plasma frequency and Fermi velocity", "method": {"name": "r²SCAN", "program": "The DFT code and BoltzTraP2 26.3.1", "known_error": "In our tests on 28 metals, its plasma frequencies missed the measured ones by 13% in the median and were mostly too high, most of all in the magnets Fe and FeSn, at 1.7 and 2.6 times the measured."}, "notes": ["BoltzTraP2 interpolated the bands from 2520 irreducible k-points. The sums over the Fermi surface are at 300 K, without spin–orbit coupling. The plasma frequency is Drude's, unscreened. All electrons are taken to have one mean free path λ, which isn't calculated. Correlations that make electrons heavier are left out."], "values": {"plasma_frequency_eV": 6.96, "rms_fermi_velocity_1e5_m_per_s": 9.61, "resistivity_times_mean_free_path_1e-16_ohm_m2": 10.1, "lowest_plasma_frequency_eV": 6.74, "highest_plasma_frequency_eV": 7.07, "resistivity_times_mean_free_path_along_best_axis_1e-16_ohm_m2": 9.78, "resistivity_times_mean_free_path_along_worst_axis_1e-16_ohm_m2": 10.9}, "structure": {"cell": {"a": 4.483, "c": 6.41}, "sites": [["Rh", "1a", 0, 0, 0], ["Pt", "1d", 0.5, 0.5, 0.5], ["In", "4i", 0, 0.5, 0.2449]], "relaxed_in": "r²SCAN", "starting_structure": "a calculated one from the Alexandria database"}, "ground_state": {"method": "r²SCAN", "program": "dft", "energy_above_hull_meV_per_atom": 22, "magnetic_order": "none"}, "notes_on_the_results": {"notes": ["The plasma frequency is 7.07 eV in the ab plane and 6.74 along c, with a root mean square of 6.96. On their own k-mesh, these sums have 0.43 states per eV and atom at the Fermi level.", "The resistivity times λ is 9.78 × 10⁻¹⁶ Ω m² in the ab plane and 10.9 along c, with a harmonic mean of 10.1."]}, "run_times": {"this_property": ["r²SCAN single point with band energies, 2 runs (6 atoms, 360 k-points): 10 s (bands at 72 k-points) and 10 s (bands at 165 k-points) on 4 vCPUs (Intel Xeon).", "r²SCAN single point with band energies, 8 runs (6 atoms, 360 k-points): from 8 s (bands at 390 k-points) to 16 s (bands at 990 k-points) on 16 vCPUs (AMD EPYC), summing to 85 s.", "BoltzTraP2, band interpolation and Boltzmann transport, 5 runs (6 atoms, 6 bands): from 8 s (72 irreducible k-points) to 42 s (2,520 irreducible k-points) on 4 vCPUs (AMD EPYC), summing to 84 s.", "Together these used 30 vCPU-minutes."]}}